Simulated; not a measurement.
{"series": "The ions of WSClₙ, in the gas", "what_changes": "the number of Cl ligands, n", "about": "These values are gathered from the members' own records, and the series may have further members that aren't given here. A pair of members is compared in the methods that have both. The methods disagree on it if two put it in opposite orders, each by more than any stated margin, and it's otherwise too close to tell if one is within that margin. Signs are counted likewise. A percentage is null where the mean size is within the margin. Agreement between methods doesn't show that they're right.", "quantities": [{"quantity": "the vertical ionisation energy, in eV", "methods_and_checks": ["Single points in PySCF, in a triple-zeta basis with diffuse functions (quadruple zeta for CCSD(T)), on ωB97X-D3(BJ) structures, with a shared spin–orbit shift and, unless the value is vertical, zero-point energy. A member may never have been made. The check that follows covers only the members that are marked as within it. On 24 measured vertical ionisation energies of transition metals' compounds (d⁰ and d¹⁰ halides and oxides, metallocenes and two carbonyls), ωB97M-V is off by a mean of 0.22 eV (2.3%), which passes the limit of 5% that was set beforehand, as do its trends."], "members": [{"member": "WS", "note": "The methods disagree on the spin of WS: the quintet is lower in PBE0-D3(BJ) and r²SCAN-D4, by up to 0.31 eV. The relaxed WS is taken as the triplet in every method. The methods disagree on the spin of WS: the singlet is lower in r²SCAN-D4, by up to 0.03 eV. The relaxed WS is taken as the triplet in every method. Its own record has more doubts.", "ωB97M-V": 7.65, "PBE0-D3(BJ)": 7.3, "r²SCAN-D4": 7.15, "B2GP-PLYP-D3(BJ)": 7.54, "CCSD(T)": 7.54}, {"member": "WSCl", "note": "In the reference determinant of CCSD(T), WSCl⁺ at the neutral's structure is a mixture of spins (⟨S²⟩ is 2.18, against 2.00 for a pure triplet), which makes CCSD(T) and B2GP-PLYP-D3(BJ) less sure.", "ωB97M-V": 8.97, "PBE0-D3(BJ)": 8.99, "r²SCAN-D4": 8.91, "B2GP-PLYP-D3(BJ)": 9.0, "CCSD(T)": 8.93}, {"member": "WSCl2", "note": "In the reference determinant of B2GP-PLYP-D3(BJ), WSCl2⁺ at the neutral's structure is a mixture of spins (⟨S²⟩ is 0.94, against 0.75 for a pure doublet), which makes B2GP-PLYP-D3(BJ) less sure. The singlet of WSCl2 lies too close to its triplet to be sure of its spin.", "ωB97M-V": 8.62, "PBE0-D3(BJ)": 8.56, "r²SCAN-D4": 8.4, "B2GP-PLYP-D3(BJ)": 8.44, "CCSD(T)": 8.45}, {"member": "WSCl3", "ωB97M-V": 8.15, "PBE0-D3(BJ)": 8.0, "r²SCAN-D4": 7.81, "B2GP-PLYP-D3(BJ)": 7.69, "CCSD(T)": 7.89}, {"member": "WSCl4", "note": "In PBE0-D3(BJ) and r²SCAN-D4, WSCl4⁺ at the neutral's structure slid away from the electronic state that it started in.", "ωB97M-V": 10.83, "PBE0-D3(BJ)": 10.47, "r²SCAN-D4": 10.22, "B2GP-PLYP-D3(BJ)": 10.87, "CCSD(T)": 10.89}], "agreement": {"margin": 0.05, "all methods": {"on_each_member's_sign": {"agree": 5, "disagree": 0}, "on_each_pair's_order": {"agree": 10, "disagree": 0}}, "PBE0-D3(BJ) against ωB97M-V": {"on_each_member's_sign": {"agree": 5, "disagree": 0}, "on_each_pair's_order": {"agree": 10, "disagree": 0}, "mean_difference": -0.18, "mean_absolute_difference_as_percent_of_the_mean_size": 2.1, "mean_absolute_difference_in_changes_between_members_as_percent_of_their_mean_size": 14.6}, "r²SCAN-D4 against ωB97M-V": {"on_each_member's_sign": {"agree": 5, "disagree": 0}, "on_each_pair's_order": {"agree": 10, "disagree": 0}, "mean_difference": -0.346, "mean_absolute_difference_as_percent_of_the_mean_size": 3.9, "mean_absolute_difference_in_changes_between_members_as_percent_of_their_mean_size": 19.2}, "B2GP-PLYP-D3(BJ) against ωB97M-V": {"on_each_member's_sign": {"agree": 5, "disagree": 0}, "on_each_pair's_order": {"agree": 10, "disagree": 0}, "mean_difference": -0.136, "mean_absolute_difference_as_percent_of_the_mean_size": 1.9, "mean_absolute_difference_in_changes_between_members_as_percent_of_their_mean_size": 16.9}, "CCSD(T) against ωB97M-V": {"on_each_member's_sign": {"agree": 5, "disagree": 0}, "on_each_pair's_order": {"agree": 10, "disagree": 0}, "mean_difference": -0.104, "mean_absolute_difference_as_percent_of_the_mean_size": 1.4, "mean_absolute_difference_in_changes_between_members_as_percent_of_their_mean_size": 10.7}}}, {"quantity": "the adiabatic ionisation energy, in eV", "methods_and_checks": ["Single points in PySCF, in a triple-zeta basis with diffuse functions (quadruple zeta for CCSD(T)), on ωB97X-D3(BJ) structures, with a shared spin–orbit shift and, unless the value is vertical, zero-point energy. A member may never have been made. Each ion has the lowest form that any start reached. Other isomers weren't searched for, and may lie lower. The check that follows covers only the members that are marked as within it. On 23 measured adiabatic ionisation energies of transition metals' compounds (small oxides, carbonyls, Cp compounds and three monofluorides), ωB97M-V is off by a mean of 0.22 eV (2.9%), which passes the limit of 5% that was set beforehand, as do its trends."], "members": [{"member": "WS", "note": "The methods disagree on the spin of WS: the quintet is lower in PBE0-D3(BJ) and r²SCAN-D4, by up to 0.31 eV. The relaxed WS is taken as the triplet in every method. The methods disagree on the spin of WS: the singlet is lower in r²SCAN-D4, by up to 0.03 eV. The relaxed WS is taken as the triplet in every method. Its own record has more doubts.", "ωB97M-V": 7.64, "PBE0-D3(BJ)": 7.3, "r²SCAN-D4": 7.15, "B2GP-PLYP-D3(BJ)": 7.52, "CCSD(T)": 7.55}, {"member": "WSCl", "note": "In the reference determinant of B2GP-PLYP-D3(BJ), WSCl⁺ is a mixture of spins (⟨S²⟩ is 2.20, against 2.00 for a pure triplet), which makes B2GP-PLYP-D3(BJ) less sure.", "ωB97M-V": 8.29, "PBE0-D3(BJ)": 8.28, "r²SCAN-D4": 8.21, "B2GP-PLYP-D3(BJ)": 8.15, "CCSD(T)": 8.26}, {"member": "WSCl2", "note": "The singlet of WSCl2 lies too close to its triplet to be sure of its spin.", "ωB97M-V": 8.35, "PBE0-D3(BJ)": 8.29, "r²SCAN-D4": 8.16, "B2GP-PLYP-D3(BJ)": 8.13, "CCSD(T)": 8.25}, {"member": "WSCl3", "ωB97M-V": 7.82, "PBE0-D3(BJ)": 7.68, "r²SCAN-D4": 7.53, "B2GP-PLYP-D3(BJ)": 7.46, "CCSD(T)": 7.66}, {"member": "WSCl4", "ωB97M-V": 10.0, "PBE0-D3(BJ)": 9.8, "r²SCAN-D4": 9.73, "B2GP-PLYP-D3(BJ)": 10.06, "CCSD(T)": 10.08}], "agreement": {"margin": 0.05, "all methods": {"on_each_member's_sign": {"agree": 5, "disagree": 0}, "on_each_pair's_order": {"agree": 8, "disagree": 1, "too_close_to_tell": 1}}, "PBE0-D3(BJ) against ωB97M-V": {"on_each_member's_sign": {"agree": 5, "disagree": 0}, "on_each_pair's_order": {"agree": 9, "disagree": 0, "too_close_to_tell": 1}, "mean_difference": -0.15, "mean_absolute_difference_as_percent_of_the_mean_size": 1.8, "mean_absolute_difference_in_changes_between_members_as_percent_of_their_mean_size": 15.2}, "r²SCAN-D4 against ωB97M-V": {"on_each_member's_sign": {"agree": 5, "disagree": 0}, "on_each_pair's_order": {"agree": 9, "disagree": 0, "too_close_to_tell": 1}, "mean_difference": -0.264, "mean_absolute_difference_as_percent_of_the_mean_size": 3.1, "mean_absolute_difference_in_changes_between_members_as_percent_of_their_mean_size": 17.5}, "B2GP-PLYP-D3(BJ) against ωB97M-V": {"on_each_member's_sign": {"agree": 5, "disagree": 0}, "on_each_pair's_order": {"agree": 8, "disagree": 1, "too_close_to_tell": 1}, "mean_difference": -0.156, "mean_absolute_difference_as_percent_of_the_mean_size": 2.1, "mean_absolute_difference_in_changes_between_members_as_percent_of_their_mean_size": 17.9}, "CCSD(T) against ωB97M-V": {"on_each_member's_sign": {"agree": 5, "disagree": 0}, "on_each_pair's_order": {"agree": 9, "disagree": 0, "too_close_to_tell": 1}, "mean_difference": -0.06, "mean_absolute_difference_as_percent_of_the_mean_size": 1.1, "mean_absolute_difference_in_changes_between_members_as_percent_of_their_mean_size": 10.5}}}, {"quantity": "the adiabatic electron affinity, in eV", "methods_and_checks": ["Single points in PySCF, in a triple-zeta basis with diffuse functions (quadruple zeta for CCSD(T)), on ωB97X-D3(BJ) structures, with a shared spin–orbit shift and, unless the value is vertical, zero-point energy. A member may never have been made. Each ion has the lowest form that any start reached. Other isomers weren't searched for, and may lie lower. The check that follows covers only the members that are marked as within it. On 36 measured adiabatic electron affinities of transition metals' compounds (mostly oxides and carbonyls, with only two halides), ωB97M-V is off by a mean of 0.20 eV (9.8%), which passes the limit of 12% that was set beforehand, as do its trends."], "members": [{"member": "WS", "note": "The methods disagree on the spin of WS: the quintet is lower in PBE0-D3(BJ) and r²SCAN-D4, by up to 0.31 eV. The relaxed WS is taken as the triplet in every method. The methods disagree on the spin of WS: the singlet is lower in r²SCAN-D4, by up to 0.03 eV. The relaxed WS is taken as the triplet in every method. Its own record has more doubts.", "ωB97M-V": 1.6, "PBE0-D3(BJ)": 1.63, "r²SCAN-D4": 1.72, "B2GP-PLYP-D3(BJ)": 1.39, "CCSD(T)": 1.52}, {"member": "WSCl", "note": "The methods disagree on the spin of WSCl⁻: the singlet is lower in r²SCAN-D4, by up to 0.09 eV. The relaxed WSCl⁻ is taken as the triplet in every method.", "ωB97M-V": 2.25, "PBE0-D3(BJ)": 1.87, "r²SCAN-D4": 1.68, "B2GP-PLYP-D3(BJ)": 2.1, "CCSD(T)": 2.12}, {"member": "WSCl2", "note": "The methods disagree on the spin of WSCl2⁻: the quartet is lower in PBE0-D3(BJ) and r²SCAN-D4, by up to 0.14 eV. The relaxed WSCl2⁻ is taken as the doublet in every method. The singlet of WSCl2 lies too close to its triplet to be sure of its spin.", "ωB97M-V": 2.11, "PBE0-D3(BJ)": 1.91, "r²SCAN-D4": 1.9, "B2GP-PLYP-D3(BJ)": 2.04, "CCSD(T)": 2.11}, {"member": "WSCl3", "ωB97M-V": 2.63, "PBE0-D3(BJ)": 2.47, "r²SCAN-D4": 2.35, "B2GP-PLYP-D3(BJ)": 2.31, "CCSD(T)": 2.48}, {"member": "WSCl4", "ωB97M-V": 3.62, "PBE0-D3(BJ)": 3.36, "r²SCAN-D4": 3.19, "B2GP-PLYP-D3(BJ)": 3.24, "CCSD(T)": 3.48}], "agreement": {"margin": 0.05, "all methods": {"on_each_member's_sign": {"agree": 5, "disagree": 0}, "on_each_pair's_order": {"agree": 8, "disagree": 1, "too_close_to_tell": 1}}, "PBE0-D3(BJ) against ωB97M-V": {"on_each_member's_sign": {"agree": 5, "disagree": 0}, "on_each_pair's_order": {"agree": 9, "disagree": 0, "too_close_to_tell": 1}, "mean_difference": -0.194, "mean_absolute_difference_as_percent_of_the_mean_size": 8.4, "mean_absolute_difference_in_changes_between_members_as_percent_of_their_mean_size": 20.2}, "r²SCAN-D4 against ωB97M-V": {"on_each_member's_sign": {"agree": 5, "disagree": 0}, "on_each_pair's_order": {"agree": 8, "disagree": 1, "too_close_to_tell": 1}, "mean_difference": -0.274, "mean_absolute_difference_as_percent_of_the_mean_size": 13.2, "mean_absolute_difference_in_changes_between_members_as_percent_of_their_mean_size": 35.1}, "B2GP-PLYP-D3(BJ) against ωB97M-V": {"on_each_member's_sign": {"agree": 5, "disagree": 0}, "on_each_pair's_order": {"agree": 10, "disagree": 0}, "mean_difference": -0.226, "mean_absolute_difference_as_percent_of_the_mean_size": 9.3, "mean_absolute_difference_in_changes_between_members_as_percent_of_their_mean_size": 17.3}, "CCSD(T) against ωB97M-V": {"on_each_member's_sign": {"agree": 5, "disagree": 0}, "on_each_pair's_order": {"agree": 9, "disagree": 0, "too_close_to_tell": 1}, "mean_difference": -0.1, "mean_absolute_difference_as_percent_of_the_mean_size": 4.1, "mean_absolute_difference_in_changes_between_members_as_percent_of_their_mean_size": 7.9}}}, {"quantity": "the peak of the total cross section for ionisation by electrons, in Å²", "methods_and_checks": ["The binary-encounter-Bethe (BEB) model, on PySCF's Hartree–Fock orbitals with its threshold moved to DFT's ionisation energy, or on G₀W₀'s levels from ωB97X-D3(BJ). Both have core potentials beyond Ne. On 1 measured peak cross section of a transition metal's compound, BEB on Hartree–Fock's levels is off by 0.30 Å² (2.0%), but that is too few to judge."], "members": [{"member": "WS", "note": "The methods disagree on the spin of WS: the quintet is lower in PBE0-D3(BJ) and r²SCAN-D4, by up to 0.31 eV. The relaxed WS is taken as the triplet in every method. The methods disagree on the spin of WS: the singlet is lower in r²SCAN-D4, by up to 0.03 eV. The relaxed WS is taken as the triplet in every method. Its own record has more doubts.", "BEB on Hartree–Fock's levels": 9.01, "BEB on G₀W₀'s levels": 11.1}, {"member": "WSCl", "BEB on Hartree–Fock's levels": 11.4, "BEB on G₀W₀'s levels": 13.1}, {"member": "WSCl2", "note": "The singlet of WSCl2 lies too close to its triplet to be sure of its spin.", "BEB on Hartree–Fock's levels": 13.7, "BEB on G₀W₀'s levels": 15.8}, {"member": "WSCl3", "BEB on Hartree–Fock's levels": 16.2, "BEB on G₀W₀'s levels": 18.9}, {"member": "WSCl4", "BEB on Hartree–Fock's levels": 19.0, "BEB on G₀W₀'s levels": 22.1}], "agreement": {"BEB on G₀W₀'s levels against BEB on Hartree–Fock's levels": {"on_each_member's_sign": {"agree": 5, "disagree": 0}, "on_each_pair's_order": {"agree": 10, "disagree": 0}, "mean_difference": 2.34, "mean_absolute_difference_as_percent_of_the_mean_size": 16.9, "mean_absolute_difference_in_changes_between_members_as_percent_of_their_mean_size": 13.8}}}, {"quantity": "the mean static electronic polarisability, in Å³", "methods_and_checks": ["ωB97M-V without its VV10 term, in PySCF, with all electrons in x2c-TZVPPall and diffuse functions. The polarisability is the electronic part alone, from the dipole in small static fields. The check that follows covers only the members that are marked as within it. On 16 measured polarisabilities (of hydrides, halides, three metallocenes and OsO4), ωB97M-V is off by a mean of 0.31 Å³ (3.6%), which passes the limit of 6% that was set beforehand, as do its trends."], "members": [{"member": "WS", "note": "The methods disagree on the spin of WS: the quintet is lower in PBE0-D3(BJ) and r²SCAN-D4, by up to 0.31 eV. The relaxed WS is taken as the triplet in every method. The methods disagree on the spin of WS: the singlet is lower in r²SCAN-D4, by up to 0.03 eV. The relaxed WS is taken as the triplet in every method. Its own record has more doubts.", "ωB97M-V": 13.8}, {"member": "WSCl", "ωB97M-V": 11.9}, {"member": "WSCl2", "note": "The singlet of WSCl2 lies too close to its triplet to be sure of its spin.", "ωB97M-V": 13.6}, {"member": "WSCl3", "ωB97M-V": 15.9}, {"member": "WSCl4", "ωB97M-V": 18.3}]}]}